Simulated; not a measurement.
{"material": "amorphous Al₀.₈Ga₀.₂O₁.₅ on GaN", "family": "amorphous insulators on GaN and silicon carbide", "design": {"channel": "GaN", "host": "Al", "guest": "Ga", "share": 0.2, "nitrogen": 0}, "what": "one periodic stack of amorphous Al₀.₈Ga₀.₂O₁.₅ and GaN(0001), with two interfaces", "formula": "Al40Ga130H18N120O84", "method": "Quenched from the melt with the learned potential PET-MAD, and partly relaxed in r²SCAN with the channel's inner planes held. The barriers use this stack's line-up, HSE06 edges for the channel, and dielectric-dependent PBE0 edges for the vibrating glass. The channel is two mirrored halves, whose backs are capped with hydrogen and face each other across a gap.", "check_against_measurements": {"summary": "Barriers for holes were compared with 18 photoemission values from three groups, mostly of simple oxides on GaN. A change of insulator within one group's values was 0.63 eV off, against 1.03 eV for predicting no change, but among the metal oxides alone it was hardly better than predicting no change. Barriers for electrons failed the same check (1.6 eV off, no better than no change), and oxynitrides, the interface's own dipole and the other properties are unchecked.", "properties": {"barrier for holes": {"bar": "missed, with an error in a change of 0.63 eV, where 0.5 was allowed and predicting no change gives 1.03", "least_change_taken_as_resolved": "0.65 eV"}}, "failed": {"barrier for electrons": "an error in a change of 1.63 eV, against a bar of 0.50 and 1.60 for predicting no change"}}, "known_limit": "Against 12 measured cases on GaN and SiC, ten of this method's conduction edges were within about 0.8 eV, as often high as low. MgO's was about 3 eV too low, and that of an oxide of Al and Ti 1.5 eV too high. So a change in the barrier for electrons between insulators was no better than predicting none.", "caveats": ["By our own rule, a cell is partly crystallised if its cations' strongest Bragg peak is over half a perfect crystal's. Glassy ones have 0.15 to 0.4 of it, and some lie between.", "The hybrid's gaps of these glasses can miss those of real films by about 2 eV either way. Silica's is 9.9 eV against a measured 8.9 (Afanas'ev and Stesmans, 2000), and MgO's barriers on GaN are 2.3 eV for holes and 0.1 for electrons, against a measured 1.2 and 2.8 (Supardan and colleagues, 2019)."], "against_photoemission": "This very pair wasn't compared. In the check's Al₂O₃ on GaN, the insulator's conduction edge over the channel's valence edge is 0.13 eV above the median of 3 series of measurements (whose values span 0.8 eV), and the barrier for holes is within 0.1 eV of the median of 2 series of measurements (whose values span 0.8 eV). This design may miss by another amount.", "quench_ps": 13.8, "partly_crystallised": false, "strongest_bragg_peak_of_the_cations": 0.221, "barriers_ev": {"electrons": 2.892, "holes": 0.557}, "r2scan_gap_at_one_k_point_ev": 1.299, "largest_force_left_ev_angstrom": 0.032, "structure_from_learned_potential": {"lattice_angstrom": [[9.567, 5.524, 0.0], [-9.567, 5.524, 0.0], [0.0, 0.0, 45.587]], "sites_fractional": [["Ga", 0.0025, 0.5056, 0.613], ["Ga", 0.1701, 0.8479, 0.6179], ["Ga", 0.999, 0.0066, 0.615], ["Ga", 0.1641, 0.3359, 0.6152], ["Ga", 0.3344, 0.6673, 0.615], ["Ga", 0.3405, 0.1735, 0.6173], ["Ga", 0.4987, 0.5015, 0.6169], ["Ga", 0.6671, 0.831, 0.6156], ["Ga", 0.5036, 0.004, 0.6142], ["Ga", 0.668, 0.3375, 0.6121], ["Ga", 0.8309, 0.6631, 0.6141], ["Ga", 0.8288, 0.1675, 0.6135], ["N", 0.1712, 0.6784, 0.6024], ["N", 0.3364, 0.0059, 0.6014], ["N", 0.1707, 0.1706, 0.6028], ["N", 0.3321, 0.4989, 0.6012], ["N", 0.5017, 0.8343, 0.602], ["N", 0.5009, 0.3386, 0.601], ["N", 0.6651, 0.6644, 0.6008], ["N", 0.8307, 1.0, 0.6011], ["N", 0.6669, 0.1702, 0.5996], ["N", 0.8361, 0.5022, 0.5995], ["N", 0.9987, 0.8369, 0.6029], ["N", 0.9978, 0.3347, 0.6003], ["Ga", 0.1681, 0.6694, 0.5589], ["Ga", 0.3335, 0.0008, 0.5588], ["Ga", 0.1682, 0.1676, 0.5591], ["Ga", 0.3335, 0.4995, 0.5585], ["Ga", 0.5006, 0.8334, 0.5587], ["Ga", 0.4992, 0.3341, 0.5584], ["Ga", 0.6658, 0.6657, 0.5584], ["Ga", 0.8328, 0.9994, 0.5583], ["Ga", 0.6667, 0.1669, 0.5574], ["Ga", 0.8337, 0.5004, 0.5573], ["Ga", 0.0004, 0.8338, 0.5591], ["Ga", 0.9997, 0.3333, 0.5579], ["N", 0.0, 0.5, 0.5445], ["N", 0.1667, 0.8333, 0.5445], ["N", 0.0, 0.0, 0.5445], ["N", 0.1667, 0.3333, 0.5445], ["N", 0.3333, 0.6667, 0.5445], ["N", 0.3333, 0.1667, 0.5445], ["N", 0.5, 0.5, 0.5445], ["N", 0.6667, 0.8333, 0.5445], ["N", 0.5, 0.0, 0.5445], ["N", 0.6667, 0.3333, 0.5445], ["N", 0.8333, 0.6667, 0.5445], ["N", 0.8333, 0.1667, 0.5445], ["Ga", 0.0, 0.5, 0.5015], ["Ga", 0.1667, 0.8333, 0.5015], ["Ga", 0.0, 0.0, 0.5015], ["Ga", 0.1667, 0.3333, 0.5015], ["Ga", 0.3333, 0.6667, 0.5015], ["Ga", 0.3333, 0.1667, 0.5015], ["Ga", 0.5, 0.5, 0.5015], ["Ga", 0.6667, 0.8333, 0.5015], ["Ga", 0.5, 0.0, 0.5015], ["Ga", 0.6667, 0.3333, 0.5015], ["Ga", 0.8333, 0.6667, 0.5015], ["Ga", 0.8333, 0.1667, 0.5015], ["N", 0.1667, 0.6667, 0.4875], ["N", 0.3333, 1.0, 0.4875], ["N", 0.1667, 0.1667, 0.4875], ["N", 0.3333, 0.5, 0.4875], ["N", 0.5, 0.8333, 0.4875], ["N", 0.5, 0.3333, 0.4875], ["N", 0.6667, 0.6667, 0.4875], ["N", 0.8333, 1.0, 0.4875], ["N", 0.6667, 0.1667, 0.4875], ["N", 0.8333, 0.5, 0.4875], ["N", 0.0, 0.8333, 0.4875], ["N", 1.0, 0.3333, 0.4875], ["Ga", 0.1667, 0.6667, 0.4446], ["Ga", 0.3333, 1.0, 0.4446], ["Ga", 0.1667, 0.1667, 0.4446], ["Ga", 0.3333, 0.5, 0.4446], ["Ga", 0.5, 0.8333, 0.4446], ["Ga", 0.5, 0.3333, 0.4446], ["Ga", 0.6667, 0.6667, 0.4446], ["Ga", 0.8333, 1.0, 0.4446], ["Ga", 0.6667, 0.1667, 0.4446], ["Ga", 0.8333, 0.5, 0.4446], ["Ga", 0.0, 0.8333, 0.4446], ["Ga", 1.0, 0.3333, 0.4446], ["N", 0.0, 0.5, 0.4305], ["N", 0.1667, 0.8333, 0.4305], ["N", 0.0, 0.0, 0.4305], ["N", 0.1667, 0.3333, 0.4305], ["N", 0.3333, 0.6667, 0.4305], ["N", 0.3333, 0.1667, 0.4305], ["N", 0.5, 0.5, 0.4305], ["N", 0.6667, 0.8333, 0.4305], ["N", 0.5, 0.0, 0.4305], ["N", 0.6667, 0.3333, 0.4305], ["N", 0.8333, 0.6667, 0.4305], ["N", 0.8333, 0.1667, 0.4305], ["Ga", 0.0, 0.5, 0.3876], ["Ga", 0.1667, 0.8333, 0.3876], ["Ga", 0.0, 0.0, 0.3876], ["Ga", 0.1667, 0.3333, 0.3876], ["Ga", 0.3333, 0.6667, 0.3876], ["Ga", 0.3333, 0.1667, 0.3876], ["Ga", 0.5, 0.5, 0.3876], ["Ga", 0.6667, 0.8333, 0.3876], ["Ga", 0.5, 0.0, 0.3876], ["Ga", 0.6667, 0.3333, 0.3876], ["Ga", 0.8333, 0.6667, 0.3876], ["Ga", 0.8333, 0.1667, 0.3876], ["N", 0.1667, 0.6667, 0.3735], ["N", 0.3333, 1.0, 0.3735], ["N", 0.1667, 0.1667, 0.3735], ["N", 0.3333, 0.5, 0.3735], ["N", 0.5, 0.8333, 0.3735], ["N", 0.5, 0.3333, 0.3735], ["N", 0.6667, 0.6667, 0.3735], ["N", 0.8333, 1.0, 0.3735], ["N", 0.6667, 0.1667, 0.3735], ["N", 0.8333, 0.5, 0.3735], ["N", 0.0, 0.8333, 0.3735], ["N", 1.0, 0.3333, 0.3735], ["H", 0.3333, 1.0, 0.3512], ["H", 0.1667, 0.1667, 0.3512], ["H", 0.3333, 0.5, 0.3512], ["H", 0.5, 0.8333, 0.3512], ["H", 0.6667, 0.6667, 0.3512], ["H", 0.6667, 0.1667, 0.3512], ["H", 0.8333, 0.5, 0.3512], ["H", 0.0, 0.8333, 0.3512], ["H", 1.0, 0.3333, 0.3512], ["Ga", 0.9908, 0.4897, 0.9986], ["Ga", 0.1642, 0.8295, 0.0001], ["Ga", 0.9989, 0.9897, 0.9993], ["Ga", 0.1635, 0.3303, 0.0003], ["Ga", 0.3335, 0.6613, 0.0015], ["Ga", 0.3378, 0.1648, 0.9992], ["Ga", 0.495, 0.4902, 0.9992], ["Ga", 0.6665, 0.8305, 0.0029], ["Ga", 0.4971, 0.9933, 0.0016], ["Ga", 0.6661, 0.3296, 0.0009], ["Ga", 0.8342, 0.6629, 0.0019], ["Ga", 0.8348, 0.1586, 0.0011], ["N", 0.1626, 0.6594, 0.0118], ["N", 0.3314, 0.9957, 0.0143], ["N", 0.1665, 0.162, 0.0115], ["N", 0.3319, 0.494, 0.0144], ["N", 0.4981, 0.8285, 0.0156], ["N", 0.4991, 0.3294, 0.0148], ["N", 0.6623, 0.6594, 0.0129], ["N", 0.8358, 0.9941, 0.0153], ["N", 0.6666, 0.1605, 0.013], ["N", 0.8316, 0.4951, 0.0152], ["N", 0.0009, 0.8291, 0.0154], ["N", 0.9974, 0.3286, 0.0146], ["Ga", 0.1655, 0.6654, 0.0563], ["Ga", 0.3328, 0.9997, 0.0571], ["Ga", 0.1667, 0.1659, 0.0561], ["Ga", 0.3336, 0.4991, 0.0572], ["Ga", 0.4997, 0.833, 0.0579], ["Ga", 0.4998, 0.3329, 0.0572], ["Ga", 0.6657, 0.6649, 0.0569], ["Ga", 0.8344, 0.9996, 0.0576], ["Ga", 0.6671, 0.1662, 0.0568], ["Ga", 0.8336, 0.4993, 0.0574], ["Ga", 0.0004, 0.8334, 0.0575], ["Ga", 1.0, 0.3334, 0.0571], ["N", 0.0, 0.5, 0.071], ["N", 0.1667, 0.8333, 0.071], ["N", 0.0, 0.0, 0.071], ["N", 0.1667, 0.3333, 0.071], ["N", 0.3333, 0.6667, 0.071], ["N", 0.3333, 0.1667, 0.071], ["N", 0.5, 0.5, 0.071], ["N", 0.6667, 0.8333, 0.071], ["N", 0.5, 0.0, 0.071], ["N", 0.6667, 0.3333, 0.071], ["N", 0.8333, 0.6667, 0.071], ["N", 0.8333, 0.1667, 0.071], ["Ga", 0.0, 0.5, 0.1139], ["Ga", 0.1667, 0.8333, 0.1139], ["Ga", 0.0, 0.0, 0.1139], ["Ga", 0.1667, 0.3333, 0.1139], ["Ga", 0.3333, 0.6667, 0.1139], ["Ga", 0.3333, 0.1667, 0.1139], ["Ga", 0.5, 0.5, 0.1139], ["Ga", 0.6667, 0.8333, 0.1139], ["Ga", 0.5, 0.0, 0.1139], ["Ga", 0.6667, 0.3333, 0.1139], ["Ga", 0.8333, 0.6667, 0.1139], ["Ga", 0.8333, 0.1667, 0.1139], ["N", 0.1667, 0.6667, 0.128], ["N", 0.3333, 1.0, 0.128], ["N", 0.1667, 0.1667, 0.128], ["N", 0.3333, 0.5, 0.128], ["N", 0.5, 0.8333, 0.128], ["N", 0.5, 0.3333, 0.128], ["N", 0.6667, 0.6667, 0.128], ["N", 0.8333, 1.0, 0.128], ["N", 0.6667, 0.1667, 0.128], ["N", 0.8333, 0.5, 0.128], ["N", 0.0, 0.8333, 0.128], ["N", 1.0, 0.3333, 0.128], ["Ga", 0.1667, 0.6667, 0.1709], ["Ga", 0.3333, 1.0, 0.1709], ["Ga", 0.1667, 0.1667, 0.1709], ["Ga", 0.3333, 0.5, 0.1709], ["Ga", 0.5, 0.8333, 0.1709], ["Ga", 0.5, 0.3333, 0.1709], ["Ga", 0.6667, 0.6667, 0.1709], ["Ga", 0.8333, 1.0, 0.1709], ["Ga", 0.6667, 0.1667, 0.1709], ["Ga", 0.8333, 0.5, 0.1709], ["Ga", 0.0, 0.8333, 0.1709], ["Ga", 1.0, 0.3333, 0.1709], ["N", 0.0, 0.5, 0.185], ["N", 0.1667, 0.8333, 0.185], ["N", 0.0, 0.0, 0.185], ["N", 0.1667, 0.3333, 0.185], ["N", 0.3333, 0.6667, 0.185], ["N", 0.3333, 0.1667, 0.185], ["N", 0.5, 0.5, 0.185], ["N", 0.6667, 0.8333, 0.185], ["N", 0.5, 0.0, 0.185], ["N", 0.6667, 0.3333, 0.185], ["N", 0.8333, 0.6667, 0.185], ["N", 0.8333, 0.1667, 0.185], ["Ga", 0.0, 0.5, 0.2279], ["Ga", 0.1667, 0.8333, 0.2279], ["Ga", 0.0, 0.0, 0.2279], ["Ga", 0.1667, 0.3333, 0.2279], ["Ga", 0.3333, 0.6667, 0.2279], ["Ga", 0.3333, 0.1667, 0.2279], ["Ga", 0.5, 0.5, 0.2279], ["Ga", 0.6667, 0.8333, 0.2279], ["Ga", 0.5, 0.0, 0.2279], ["Ga", 0.6667, 0.3333, 0.2279], ["Ga", 0.8333, 0.6667, 0.2279], ["Ga", 0.8333, 0.1667, 0.2279], ["N", 0.1667, 0.6667, 0.2419], ["N", 0.3333, 1.0, 0.2419], ["N", 0.1667, 0.1667, 0.2419], ["N", 0.3333, 0.5, 0.2419], ["N", 0.5, 0.8333, 0.2419], ["N", 0.5, 0.3333, 0.2419], ["N", 0.6667, 0.6667, 0.2419], ["N", 0.8333, 1.0, 0.2419], ["N", 0.6667, 0.1667, 0.2419], ["N", 0.8333, 0.5, 0.2419], ["N", 0.0, 0.8333, 0.2419], ["N", 1.0, 0.3333, 0.2419], ["H", 0.3333, 1.0, 0.2643], ["H", 0.1667, 0.1667, 0.2643], ["H", 0.3333, 0.5, 0.2643], ["H", 0.5, 0.8333, 0.2643], ["H", 0.6667, 0.6667, 0.2643], ["H", 0.6667, 0.1667, 0.2643], ["H", 0.8333, 0.5, 0.2643], ["H", 0.0, 0.8333, 0.2643], ["H", 1.0, 0.3333, 0.2643], ["O", 0.1258, 0.6365, 0.8096], ["O", 0.7423, 0.8866, 0.753], ["O", 0.6628, 0.4795, 0.9174], ["O", 0.4506, 0.4437, 0.9585], ["Al", 0.3521, 0.7101, 0.8928], ["Al", 0.1925, 0.8867, 0.8845], ["Al", 0.5088, 0.8309, 0.9468], ["O", 0.0505, 0.1205, 0.8745], ["Ga", 0.3175, 0.7844, 0.7289], ["Al", 0.5294, 0.3569, 0.6746], ["Al", 0.4652, 0.2594, 0.7799], ["O", 0.3338, 0.0896, 0.7557], ["Al", 0.8538, 0.496, 0.6734], ["Al", 0.0585, 0.7377, 0.8188], ["Al", 0.1749, 0.9331, 0.7627], ["O", 0.9706, 0.2782, 0.9084], ["O", 0.8596, 0.9419, 0.8079], ["Al", 0.3495, 0.5035, 0.8685], ["O", 0.8413, 0.1831, 0.8461], ["O", 0.3287, 0.6266, 0.6548], ["Al", 0.7519, 0.2707, 0.7776], ["O", 0.8192, 0.631, 0.6543], ["O", 0.6406, 0.6829, 0.7016], ["Al", 0.0828, 0.9689, 0.6792], ["Al", 0.967, 0.7392, 0.729], ["Al", 0.7967, 0.7773, 0.8268], ["Ga", 0.1715, 0.2678, 0.7894], ["O", 0.6844, 0.4482, 0.8544], ["O", 0.1561, 0.3687, 0.9602], ["O", 0.872, 0.6729, 0.8148], ["Ga", 0.6766, 0.6985, 0.7409], ["O", 0.4405, 0.1634, 0.8114], ["O", 0.8066, 0.921, 0.9098], ["Al", 0.835, 0.9812, 0.9458], ["O", 0.9413, 0.4381, 0.9592], ["O", 0.3009, 0.5338, 0.9058], ["Ga", 0.8143, 0.5035, 0.9398], ["O", 0.829, 0.8126, 0.8646], ["O", 0.5085, 0.6002, 0.7573], ["O", 0.6693, 0.8709, 0.9628], ["Al", 0.7747, 0.7368, 0.6764], ["Al", 0.1361, 0.2059, 0.7248], ["O", 0.1785, 0.1604, 0.821], ["O", 0.1645, 0.3779, 0.8576], ["Al", 0.4401, 0.1337, 0.8829], ["Al", 0.3817, 0.0392, 0.6747], ["O", 0.0641, 0.9056, 0.9065], ["Al", 0.2113, 0.5644, 0.7923], ["O", 0.3397, 0.9358, 0.7062], ["O", 0.3499, 0.9911, 0.9083], ["O", 0.4521, 0.2743, 0.9035], ["O", 0.1944, 0.9287, 0.6563], ["O", 0.6609, 0.3512, 0.9614], ["Al", 0.4873, 0.5217, 0.7925], ["O", 0.2789, 0.6442, 0.7571], ["O", 0.5989, 0.4441, 0.7912], ["O", 0.3571, 0.3421, 0.7813], ["O", 0.9357, 0.8276, 0.696], ["O", 0.5223, 0.0366, 0.6537], ["Al", 0.4963, 0.6592, 0.6771], ["Al", 0.6268, 0.9462, 0.7679], ["Al", 0.201, 0.2381, 0.8557], ["O", 0.1286, 0.5052, 0.7068], ["Ga", 0.3263, 0.4948, 0.9428], ["O", 0.5974, 0.1674, 0.87], ["O", 0.3893, 0.1986, 0.6573], ["O", 0.5965, 0.2432, 0.757], ["O", 0.3812, 0.1634, 0.9594], ["O", 0.8208, 0.3305, 0.6925], ["O", 0.5174, 0.8124, 0.9094], ["O", 0.568, 0.8828, 0.803], ["O", 0.6394, 0.8732, 0.8527], ["Al", 0.914, 0.9705, 0.7698], ["O", 0.9626, 0.9436, 0.9594], ["O", 0.143, 0.785, 0.7414], ["Al", 0.3371, 0.996, 0.9457], ["O", 0.2775, 0.3714, 0.7233], ["O", 0.17, 0.0953, 0.7043], ["O", 0.281, 0.0393, 0.8606], ["O", 0.3788, 0.667, 0.9616], ["O", 0.1174, 0.3368, 0.6552], ["Al", 0.9721, 0.1792, 0.6703], ["Ga", 0.9623, 0.3679, 0.7198], ["Al", 0.6764, 0.1923, 0.6726], ["O", 0.1082, 0.3857, 0.7859], ["Al", 0.5052, 0.7378, 0.8273], ["O", 0.7741, 0.3592, 0.8111], ["O", 0.3787, 0.672, 0.8573], ["O", 0.9961, 0.8823, 0.7555], ["Al", 0.1571, 0.5078, 0.6698], ["O", 0.1693, 0.8636, 0.9593], ["O", 0.2091, 0.7325, 0.8948], ["Al", 0.6633, 0.7943, 0.8844], ["O", 0.5366, 0.1688, 0.6976], ["O", 0.9148, 0.5817, 0.7075], ["O", 0.4616, 0.9525, 0.9609], ["Ga", 0.7483, 0.3, 0.8514], ["O", 0.9837, 0.208, 0.7085], ["O", 0.4103, 0.6913, 0.7072], ["Al", 0.0026, 0.8015, 0.9395], ["O", 0.068, 0.7646, 0.8574], ["Al", 0.9873, 0.2911, 0.8707], ["Al", 0.7298, 0.4925, 0.817], ["Ga", 0.0183, 0.6065, 0.8813], ["O", 0.6343, 0.4359, 0.7044], ["O", 0.68, 0.3477, 0.6531], ["O", 0.8745, 0.1476, 0.9612], ["Ga", 0.7434, 0.0187, 0.8244], ["O", 0.4946, 0.4932, 0.6584], ["O", 0.0127, 0.5234, 0.6535], ["O", 0.957, 0.6382, 0.9166], ["O", 0.7531, 0.1138, 0.7826], ["O", 0.9328, 0.4288, 0.8678], ["Al", 0.7602, 0.4627, 0.7304], ["O", 0.6599, 0.7861, 0.655], ["O", 0.499, 0.9464, 0.7457], ["Ga", 0.3416, 0.5453, 0.7352], ["O", 0.9944, 0.0365, 0.6559], ["O", 0.8675, 0.6678, 0.9628], ["O", 0.8606, 0.3895, 0.7496], ["Al", 0.9527, 0.951, 0.8864], ["O", 0.0597, 0.1373, 0.7608], ["O", 0.5536, 0.6048, 0.8823], ["O", 0.7948, 0.6281, 0.7472], ["O", 0.6189, 0.663, 0.8181], ["O", 0.163, 0.909, 0.8023], ["O", 0.3714, 0.5814, 0.8073], ["Al", 0.9853, 0.3154, 0.9438], ["Al", 0.2729, 0.0657, 0.8222], ["Al", 0.5688, 0.4481, 0.8818], ["O", 0.3841, 0.3665, 0.8609], ["Al", 0.4685, 0.085, 0.7333], ["Al", 0.5181, 0.3385, 0.9392], ["O", 0.8115, 0.1536, 0.6546]]}, "structure_after_r2scan": {"lattice_angstrom": [[9.567, 5.524, 0.0], [-9.567, 5.524, 0.0], [0.0, 0.0, 45.587]], "sites_fractional": [["Ga", 0.0, 0.5045, 0.6145], ["Ga", 0.1691, 0.8473, 0.6182], ["Ga", 0.9985, 0.006, 0.6153], ["Ga", 0.1637, 0.336, 0.6155], ["Ga", 0.3336, 0.6662, 0.6156], ["Ga", 0.3396, 0.1739, 0.6166], ["Ga", 0.4989, 0.5001, 0.6177], ["Ga", 0.6666, 0.83, 0.6161], ["Ga", 0.5033, 0.0042, 0.6148], ["Ga", 0.668, 0.3366, 0.6117], ["Ga", 0.8306, 0.6627, 0.6144], ["Ga", 0.8289, 0.1671, 0.6138], ["N", 0.1698, 0.6769, 0.603], ["N", 0.3359, 0.0053, 0.6016], ["N", 0.1693, 0.1705, 0.6026], ["N", 0.3326, 0.4987, 0.6014], ["N", 0.501, 0.8342, 0.6025], ["N", 0.5013, 0.3386, 0.6007], ["N", 0.6647, 0.6638, 0.601], ["N", 0.8302, 0.9995, 0.6013], ["N", 0.6666, 0.1687, 0.5996], ["N", 0.8361, 0.5024, 0.5996], ["N", 0.9985, 0.8369, 0.6029], ["N", 0.9975, 0.3351, 0.6006], ["Ga", 0.1677, 0.6691, 0.5594], ["Ga", 0.3335, 0.0007, 0.559], ["Ga", 0.1677, 0.1677, 0.5591], ["Ga", 0.3337, 0.4994, 0.5589], ["Ga", 0.5003, 0.8334, 0.5591], ["Ga", 0.4994, 0.3345, 0.5584], ["Ga", 0.6657, 0.6655, 0.5587], ["Ga", 0.8325, 0.9993, 0.5585], ["Ga", 0.6666, 0.1666, 0.5576], ["Ga", 0.8342, 0.5006, 0.5576], ["Ga", 0.0002, 0.8338, 0.5593], ["Ga", 0.9998, 0.3337, 0.5583], ["N", 0.0, 0.5, 0.5445], ["N", 0.1667, 0.8333, 0.5445], ["N", 0.0, 0.0, 0.5445], ["N", 0.1667, 0.3333, 0.5445], ["N", 0.3333, 0.6667, 0.5445], ["N", 0.3333, 0.1667, 0.5445], ["N", 0.5, 0.5, 0.5445], ["N", 0.6667, 0.8333, 0.5445], ["N", 0.5, 0.0, 0.5445], ["N", 0.6667, 0.3333, 0.5445], ["N", 0.8333, 0.6667, 0.5445], ["N", 0.8333, 0.1667, 0.5445], ["Ga", 0.0, 0.5, 0.5015], ["Ga", 0.1667, 0.8333, 0.5015], ["Ga", 0.0, 0.0, 0.5015], ["Ga", 0.1667, 0.3333, 0.5015], ["Ga", 0.3333, 0.6667, 0.5015], ["Ga", 0.3333, 0.1667, 0.5015], ["Ga", 0.5, 0.5, 0.5015], ["Ga", 0.6667, 0.8333, 0.5015], ["Ga", 0.5, 0.0, 0.5015], ["Ga", 0.6667, 0.3333, 0.5015], ["Ga", 0.8333, 0.6667, 0.5015], ["Ga", 0.8333, 0.1667, 0.5015], ["N", 0.1667, 0.6667, 0.4875], ["N", 0.3333, 1.0, 0.4875], ["N", 0.1667, 0.1667, 0.4875], ["N", 0.3333, 0.5, 0.4875], ["N", 0.5, 0.8333, 0.4875], ["N", 0.5, 0.3333, 0.4875], ["N", 0.6667, 0.6667, 0.4875], ["N", 0.8333, 1.0, 0.4875], ["N", 0.6667, 0.1667, 0.4875], ["N", 0.8333, 0.5, 0.4875], ["N", 0.0, 0.8333, 0.4875], ["N", 1.0, 0.3333, 0.4875], ["Ga", 0.1667, 0.6667, 0.4446], ["Ga", 0.3333, 1.0, 0.4446], ["Ga", 0.1667, 0.1667, 0.4446], ["Ga", 0.3333, 0.5, 0.4446], ["Ga", 0.5, 0.8333, 0.4446], ["Ga", 0.5, 0.3333, 0.4446], ["Ga", 0.6667, 0.6667, 0.4446], ["Ga", 0.8333, 1.0, 0.4446], ["Ga", 0.6667, 0.1667, 0.4446], ["Ga", 0.8333, 0.5, 0.4446], ["Ga", 0.0, 0.8333, 0.4446], ["Ga", 1.0, 0.3333, 0.4446], ["N", 0.0, 0.5, 0.4305], ["N", 0.1667, 0.8333, 0.4305], ["N", 0.0, 0.0, 0.4305], ["N", 0.1667, 0.3333, 0.4305], ["N", 0.3333, 0.6667, 0.4305], ["N", 0.3333, 0.1667, 0.4305], ["N", 0.5, 0.5, 0.4305], ["N", 0.6667, 0.8333, 0.4305], ["N", 0.5, 0.0, 0.4305], ["N", 0.6667, 0.3333, 0.4305], ["N", 0.8333, 0.6667, 0.4305], ["N", 0.8333, 0.1667, 0.4305], ["Ga", 0.0, 0.5, 0.3876], ["Ga", 0.1667, 0.8333, 0.3876], ["Ga", 0.0, 0.0, 0.3876], ["Ga", 0.1667, 0.3333, 0.3876], ["Ga", 0.3333, 0.6667, 0.3876], ["Ga", 0.3333, 0.1667, 0.3876], ["Ga", 0.5, 0.5, 0.3876], ["Ga", 0.6667, 0.8333, 0.3876], ["Ga", 0.5, 0.0, 0.3876], ["Ga", 0.6667, 0.3333, 0.3876], ["Ga", 0.8333, 0.6667, 0.3876], ["Ga", 0.8333, 0.1667, 0.3876], ["N", 0.1667, 0.6667, 0.3735], ["N", 0.3333, 1.0, 0.3735], ["N", 0.1667, 0.1667, 0.3735], ["N", 0.3333, 0.5, 0.3735], ["N", 0.5, 0.8333, 0.3735], ["N", 0.5, 0.3333, 0.3735], ["N", 0.6667, 0.6667, 0.3735], ["N", 0.8333, 1.0, 0.3735], ["N", 0.6667, 0.1667, 0.3735], ["N", 0.8333, 0.5, 0.3735], ["N", 0.0, 0.8333, 0.3735], ["N", 1.0, 0.3333, 0.3735], ["H", 0.3333, 1.0, 0.3512], ["H", 0.1667, 0.1667, 0.3512], ["H", 0.3333, 0.5, 0.3512], ["H", 0.5, 0.8333, 0.3512], ["H", 0.6667, 0.6667, 0.3512], ["H", 0.6667, 0.1667, 0.3512], ["H", 0.8333, 0.5, 0.3512], ["H", 0.0, 0.8333, 0.3512], ["H", 1.0, 0.3333, 0.3512], ["Ga", 0.9917, 0.4926, 0.9983], ["Ga", 0.1653, 0.8329, 0.0001], ["Ga", 0.9995, 0.9927, 0.9991], ["Ga", 0.1646, 0.3337, 0.9999], ["Ga", 0.3348, 0.6647, 0.0012], ["Ga", 0.3389, 0.1682, 0.9991], ["Ga", 0.4955, 0.4932, 0.9991], ["Ga", 0.6675, 0.8336, 0.0024], ["Ga", 0.4982, 0.9966, 0.0015], ["Ga", 0.6672, 0.3333, 0.0005], ["Ga", 0.8356, 0.6661, 0.0016], ["Ga", 0.836, 0.1617, 0.0006], ["N", 0.1638, 0.6625, 0.0119], ["N", 0.3327, 0.9989, 0.0145], ["N", 0.1674, 0.1652, 0.0116], ["N", 0.3326, 0.4972, 0.0144], ["N", 0.4995, 0.8317, 0.0155], ["N", 0.5002, 0.3327, 0.0148], ["N", 0.6633, 0.6624, 0.0128], ["N", 0.8365, 0.9972, 0.0152], ["N", 0.668, 0.1639, 0.0129], ["N", 0.8328, 0.498, 0.0151], ["N", 0.0021, 0.8324, 0.0155], ["N", 0.9986, 0.3313, 0.0145], ["Ga", 0.1654, 0.6658, 0.0561], ["Ga", 0.3329, 0.0001, 0.057], ["Ga", 0.1668, 0.1663, 0.0559], ["Ga", 0.3335, 0.4993, 0.057], ["Ga", 0.4998, 0.8333, 0.0577], ["Ga", 0.4999, 0.3334, 0.057], ["Ga", 0.6658, 0.6653, 0.0566], ["Ga", 0.8345, 0.0001, 0.0574], ["Ga", 0.6672, 0.1667, 0.0566], ["Ga", 0.8337, 0.4996, 0.0572], ["Ga", 0.0005, 0.8338, 0.0574], ["Ga", 1.0, 0.3336, 0.0569], ["N", 0.0, 0.5, 0.071], ["N", 0.1667, 0.8333, 0.071], ["N", 0.0, 0.0, 0.071], ["N", 0.1667, 0.3333, 0.071], ["N", 0.3333, 0.6667, 0.071], ["N", 0.3333, 0.1667, 0.071], ["N", 0.5, 0.5, 0.071], ["N", 0.6667, 0.8333, 0.071], ["N", 0.5, 0.0, 0.071], ["N", 0.6667, 0.3333, 0.071], ["N", 0.8333, 0.6667, 0.071], ["N", 0.8333, 0.1667, 0.071], ["Ga", 0.0, 0.5, 0.1139], ["Ga", 0.1667, 0.8333, 0.1139], ["Ga", 0.0, 0.0, 0.1139], ["Ga", 0.1667, 0.3333, 0.1139], ["Ga", 0.3333, 0.6667, 0.1139], ["Ga", 0.3333, 0.1667, 0.1139], ["Ga", 0.5, 0.5, 0.1139], ["Ga", 0.6667, 0.8333, 0.1139], ["Ga", 0.5, 0.0, 0.1139], ["Ga", 0.6667, 0.3333, 0.1139], ["Ga", 0.8333, 0.6667, 0.1139], ["Ga", 0.8333, 0.1667, 0.1139], ["N", 0.1667, 0.6667, 0.128], ["N", 0.3333, 1.0, 0.128], ["N", 0.1667, 0.1667, 0.128], ["N", 0.3333, 0.5, 0.128], ["N", 0.5, 0.8333, 0.128], ["N", 0.5, 0.3333, 0.128], ["N", 0.6667, 0.6667, 0.128], ["N", 0.8333, 1.0, 0.128], ["N", 0.6667, 0.1667, 0.128], ["N", 0.8333, 0.5, 0.128], ["N", 0.0, 0.8333, 0.128], ["N", 1.0, 0.3333, 0.128], ["Ga", 0.1667, 0.6667, 0.1709], ["Ga", 0.3333, 1.0, 0.1709], ["Ga", 0.1667, 0.1667, 0.1709], ["Ga", 0.3333, 0.5, 0.1709], ["Ga", 0.5, 0.8333, 0.1709], ["Ga", 0.5, 0.3333, 0.1709], ["Ga", 0.6667, 0.6667, 0.1709], ["Ga", 0.8333, 1.0, 0.1709], ["Ga", 0.6667, 0.1667, 0.1709], ["Ga", 0.8333, 0.5, 0.1709], ["Ga", 0.0, 0.8333, 0.1709], ["Ga", 1.0, 0.3333, 0.1709], ["N", 0.0, 0.5, 0.185], ["N", 0.1667, 0.8333, 0.185], ["N", 0.0, 0.0, 0.185], ["N", 0.1667, 0.3333, 0.185], ["N", 0.3333, 0.6667, 0.185], ["N", 0.3333, 0.1667, 0.185], ["N", 0.5, 0.5, 0.185], ["N", 0.6667, 0.8333, 0.185], ["N", 0.5, 0.0, 0.185], ["N", 0.6667, 0.3333, 0.185], ["N", 0.8333, 0.6667, 0.185], ["N", 0.8333, 0.1667, 0.185], ["Ga", 0.0, 0.5, 0.2279], ["Ga", 0.1667, 0.8333, 0.2279], ["Ga", 0.0, 0.0, 0.2279], ["Ga", 0.1667, 0.3333, 0.2279], ["Ga", 0.3333, 0.6667, 0.2279], ["Ga", 0.3333, 0.1667, 0.2279], ["Ga", 0.5, 0.5, 0.2279], ["Ga", 0.6667, 0.8333, 0.2279], ["Ga", 0.5, 0.0, 0.2279], ["Ga", 0.6667, 0.3333, 0.2279], ["Ga", 0.8333, 0.6667, 0.2279], ["Ga", 0.8333, 0.1667, 0.2279], ["N", 0.1667, 0.6667, 0.2419], ["N", 0.3333, 1.0, 0.2419], ["N", 0.1667, 0.1667, 0.2419], ["N", 0.3333, 0.5, 0.2419], ["N", 0.5, 0.8333, 0.2419], ["N", 0.5, 0.3333, 0.2419], ["N", 0.6667, 0.6667, 0.2419], ["N", 0.8333, 1.0, 0.2419], ["N", 0.6667, 0.1667, 0.2419], ["N", 0.8333, 0.5, 0.2419], ["N", 0.0, 0.8333, 0.2419], ["N", 1.0, 0.3333, 0.2419], ["H", 0.3333, 1.0, 0.2643], ["H", 0.1667, 0.1667, 0.2643], ["H", 0.3333, 0.5, 0.2643], ["H", 0.5, 0.8333, 0.2643], ["H", 0.6667, 0.6667, 0.2643], ["H", 0.6667, 0.1667, 0.2643], ["H", 0.8333, 0.5, 0.2643], ["H", 0.0, 0.8333, 0.2643], ["H", 1.0, 0.3333, 0.2643], ["O", 0.1295, 0.6417, 0.8101], ["O", 0.7445, 0.8938, 0.7531], ["O", 0.6627, 0.4879, 0.9176], ["O", 0.451, 0.4484, 0.9586], ["Al", 0.3557, 0.7175, 0.8926], ["Al", 0.1977, 0.8932, 0.8844], ["Al", 0.5109, 0.837, 0.9464], ["O", 0.0569, 0.1238, 0.875], ["Ga", 0.3221, 0.7924, 0.7294], ["Al", 0.5329, 0.3507, 0.6751], ["Al", 0.4687, 0.2675, 0.7798], ["O", 0.3354, 0.0974, 0.7555], ["Al", 0.8425, 0.4945, 0.6762], ["Al", 0.0625, 0.7439, 0.8188], ["Al", 0.1769, 0.9398, 0.7629], ["O", 0.9732, 0.2835, 0.908], ["O", 0.8625, 0.9488, 0.8078], ["Al", 0.3511, 0.5098, 0.8679], ["O", 0.8445, 0.1901, 0.846], ["O", 0.326, 0.6234, 0.6552], ["Al", 0.7531, 0.2767, 0.7779], ["O", 0.8202, 0.6326, 0.6544], ["O", 0.6361, 0.682, 0.7025], ["Al", 0.0778, 0.9666, 0.6795], ["Al", 0.97, 0.7413, 0.7297], ["Al", 0.8008, 0.7842, 0.8264], ["Ga", 0.1749, 0.2725, 0.7896], ["O", 0.6865, 0.4548, 0.8546], ["O", 0.1579, 0.3729, 0.96], ["O", 0.8756, 0.6789, 0.8147], ["Ga", 0.6773, 0.7042, 0.7416], ["O", 0.4476, 0.1677, 0.8106], ["O", 0.8098, 0.9246, 0.9095], ["Al", 0.8371, 0.9859, 0.9452], ["O", 0.944, 0.443, 0.9591], ["O", 0.3035, 0.5407, 0.9055], ["Ga", 0.8147, 0.5093, 0.9391], ["O", 0.8327, 0.8178, 0.8642], ["O", 0.5074, 0.6047, 0.7573], ["O", 0.6713, 0.8756, 0.9626], ["Al", 0.7691, 0.7299, 0.6773], ["Al", 0.1408, 0.2089, 0.7248], ["O", 0.1848, 0.1653, 0.8212], ["O", 0.1662, 0.3827, 0.8573], ["Al", 0.4453, 0.1396, 0.8832], ["Al", 0.3762, 0.0433, 0.6743], ["O", 0.0679, 0.9102, 0.9066], ["Al", 0.2137, 0.5687, 0.7926], ["O", 0.347, 0.9446, 0.706], ["O", 0.3541, 0.997, 0.9085], ["O", 0.4544, 0.2788, 0.9037], ["O", 0.191, 0.9277, 0.6566], ["O", 0.6624, 0.3572, 0.9612], ["Al", 0.4894, 0.5276, 0.7924], ["O", 0.2812, 0.6502, 0.7575], ["O", 0.6018, 0.4512, 0.7912], ["O", 0.3599, 0.3476, 0.7814], ["O", 0.9319, 0.8251, 0.6965], ["O", 0.5206, 0.04, 0.6545], ["Al", 0.4939, 0.6589, 0.6779], ["Al", 0.6281, 0.9531, 0.7682], ["Al", 0.2038, 0.2431, 0.8558], ["O", 0.1323, 0.501, 0.7076], ["Ga", 0.3275, 0.5003, 0.9423], ["O", 0.6046, 0.1751, 0.8714], ["O", 0.3864, 0.1998, 0.6561], ["O", 0.6021, 0.2591, 0.7553], ["O", 0.3832, 0.1683, 0.9597], ["O", 0.816, 0.3242, 0.6941], ["O", 0.5201, 0.8202, 0.9093], ["O", 0.5666, 0.8876, 0.8029], ["O", 0.6431, 0.8802, 0.8525], ["Al", 0.9166, 0.9758, 0.7698], ["O", 0.9638, 0.9477, 0.9594], ["O", 0.1491, 0.7942, 0.7415], ["Al", 0.3393, 0.0015, 0.9457], ["O", 0.2851, 0.3737, 0.7231], ["O", 0.1693, 0.0947, 0.704], ["O", 0.2892, 0.0448, 0.8605], ["O", 0.3811, 0.6725, 0.9614], ["O", 0.1151, 0.3358, 0.6553], ["Al", 0.971, 0.1787, 0.6708], ["Ga", 0.9631, 0.3684, 0.7205], ["Al", 0.6758, 0.1933, 0.6724], ["O", 0.1117, 0.3905, 0.7855], ["Al", 0.5078, 0.7437, 0.8271], ["O", 0.7744, 0.3652, 0.8113], ["O", 0.3811, 0.6795, 0.8572], ["O", 0.9967, 0.8849, 0.7559], ["Al", 0.1536, 0.5064, 0.6705], ["O", 0.1718, 0.8688, 0.9595], ["O", 0.2122, 0.7387, 0.8952], ["Al", 0.6681, 0.8, 0.8837], ["O", 0.5284, 0.1861, 0.6966], ["O", 0.9271, 0.5837, 0.7093], ["O", 0.4638, 0.9579, 0.961], ["Ga", 0.7511, 0.3073, 0.8515], ["O", 0.9859, 0.208, 0.7088], ["O", 0.4092, 0.6965, 0.7074], ["Al", 0.0057, 0.8055, 0.9392], ["O", 0.0722, 0.7723, 0.8574], ["Al", 0.9895, 0.2999, 0.8703], ["Al", 0.7315, 0.4996, 0.8173], ["Ga", 0.0226, 0.6143, 0.8811], ["O", 0.6698, 0.456, 0.6993], ["O", 0.6806, 0.343, 0.6522], ["O", 0.8761, 0.1521, 0.9609], ["Ga", 0.745, 0.0255, 0.8244], ["O", 0.4964, 0.4905, 0.659], ["O", 0.0063, 0.519, 0.6549], ["O", 0.9592, 0.6431, 0.9165], ["O", 0.7534, 0.12, 0.7831], ["O", 0.9363, 0.4368, 0.8677], ["Al", 0.7658, 0.4658, 0.7316], ["O", 0.6568, 0.783, 0.6553], ["O", 0.5046, 0.9592, 0.7456], ["Ga", 0.3376, 0.5468, 0.7351], ["O", 0.9918, 0.0355, 0.656], ["O", 0.8708, 0.6725, 0.9628], ["O", 0.8659, 0.3936, 0.7508], ["Al", 0.9567, 0.9546, 0.8862], ["O", 0.0642, 0.1416, 0.7608], ["O", 0.556, 0.6119, 0.882], ["O", 0.7944, 0.6307, 0.7469], ["O", 0.623, 0.6708, 0.8177], ["O", 0.1681, 0.9152, 0.8024], ["O", 0.3733, 0.5845, 0.808], ["Al", 0.9873, 0.3204, 0.9434], ["Al", 0.2806, 0.0717, 0.8221], ["Al", 0.5695, 0.4544, 0.8817], ["O", 0.3863, 0.3723, 0.8614], ["Al", 0.4674, 0.0931, 0.7327], ["Al", 0.5195, 0.3447, 0.9391], ["O", 0.8106, 0.1538, 0.6548]]}, "definitions": "The barrier for holes is the channel's valence edge less the insulator's, and that for electrons is the insulator's conduction edge less the channel's. By our own rule, the glass's valence edge passes over one filled level for every 20 anions, which in oxides usually puts it 0.2 to 0.7 eV under the highest, and with nitrogen can put it further. Its conduction edge passes over up to as many empty levels that are spread over fewer than ten atoms.", "run_times": ["r²SCAN and HSE06 on the channel's crystal (4 atoms): 11 s on 16 vCPUs (Intel Xeon).", "melt, quench and vibrations of the glass with PET-MAD, 6 runs (125 atoms): 2,874 to 4,564 s each on 4 vCPUs (AMD EPYC).", "r²SCAN relaxation of the glass in the DFT code, 6 runs (125 atoms): 117 to 201 s each on 16 vCPUs (AMD EPYC).", "levels of the glass in the DFT code, once with HSE06 and twice with dielectric-dependent PBE0, 6 runs (125 atoms): 174 to 413 s each on 16 vCPUs (AMD EPYC, Intel Xeon).", "melt and quench of the insulator on the channel with PET-MAD, 10 runs (302 atoms): 736 to 3,460 s each on 16 vCPUs (AMD EPYC, Intel Xeon).", "r²SCAN relaxation of the stack in the DFT code, 10 runs (392 atoms): 294 to 611 s each on 16 vCPUs (AMD EPYC, Intel Xeon)."]}